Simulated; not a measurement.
{"formula": "Mg2CdZnS4", "space_group": "I-42m", "property": "point defect", "of": {"defect": "In on Cd's site"}, "method": {"name": "HSE06 supercell at one k-point, with the atoms held where r²SCAN left them after a search in PBEsol, and corrected for its size", "program": "VASP 6.6.1, with our DFT code for the band gap and the permittivities, and pydefect 0.10.1 for the correction", "known_error": "Twenty donors' levels were 0.13 eV from measured ones on average, but the eight deeper than 0.1 eV were 0.3 off and the worst 1.2."}, "notes": ["Charges from +1 to −1 were calculated, in a supercell of 48 atoms whose images lie 10.6 Å apart. There, at one mean-value k-point, away from Γ, VASP relaxed ten defect structures with PBEsol, and then, with r²SCAN, the best at each charge that the defect held. A relaxation stops, often at its first step in the second functional, once it is predicted to gain under 4 meV more in the first or 8 meV in the second, and that gain is counted. One that runs out of steps may have up to 50 meV left. The size correction (after Kumagai and Oba) uses a static permittivity of 7.4 to 7.5 by axis.", "Only the nearest neighbours are listed, so longer bonds may be left out.", "The remaining notes are on the crystal's structure and ground state.", "The gap in r²SCAN is typically 20 to 30% too narrow, by our tests."], "caution": "Some of these results are doubtful; see the notes after them.", "structure": {"cell": {"a": 5.669, "c": 11.184}, "sites": [["Mg", "4d", 0, 0.5, 0.25], ["Cd", "2a", 0, 0, 0], ["Zn", "2b", 0, 0, 0.5], ["S", "8i", 0.2348, 0.2348, 0.3748]], "relaxed_in": "r²SCAN", "starting_structure": "a calculated one from the Alexandria database"}, "values": {"host_band_gap_eV": 3.46, "stable_charges": null, "transition_levels": [{"charges": "+1/0", "above_valence_band_eV": null, "below_conduction_band_eV": null}, {"charges": "0/-1", "above_valence_band_eV": null, "below_conduction_band_eV": null}]}, "ground_state": {"method": "r²SCAN", "program": "our DFT code", "energy_above_hull_meV_per_atom": 22, "magnetic_order": "none"}, "notes_on_the_results": {"notes": ["VASP then ran HSE06 on four of the defect's structures and on the perfect cell, with the atoms held. Those are the states that were stable in r²SCAN or might become so, and the hybrid hasn't tested any other charge. The valence-band top is the perfect cell's highest level, moved by r²SCAN's step from its k-point to the true top, and the gap of 3.5 eV is HSE06's by our DFT code.", "As the Fermi level rises through the gap, the defect's charge seems to go from +1 to 0, then −1. (+1/0) isn't settled: at a charge of 0, the study in r²SCAN, with self-interaction taken out, traps its electron, and the hybrid binds it less than that study does, and by under 0.6 eV if at all, on a structure from that study. Whatever that state's energy, the charges +1 and −1 cross 3.27 eV above the valence-band top and 0.19 eV below the conduction-band bottom, so the donor level is at least that deep. (0/−1) isn't settled: at a charge of 0, the study in r²SCAN, with self-interaction taken out, traps its electron, and the hybrid binds it less than that study does, and by under 0.6 eV if at all, on a structure from that study. The charge of −1 may not be stable at all, since the state at a charge of 0 may lie lower.", "Counting from the valence-band top, the study from r²SCAN's energies, in the same gap, has (+1/0) at 2.65 eV. That study's energy at a charge of 0 isn't plain r²SCAN's, whose self-interaction tends to spread a carrier. The trapped electron's energy is taken from its orbital, as calculated in the same structure without that carrier. Not all of that study's levels are settled.", "At a charge of +1, it has 4 S at 2.49 Å, where Cd had 4 S at 2.55 Å. At a charge of −1, it has 4 S at 2.82 to 2.91 Å, where Cd had 4 S at 2.55 Å, and lies 0.6 Å off the site.", "With self-interaction taken out, the study in r²SCAN traps an electron 0.81 eV from the conduction-band bottom, at a charge of 0. Methods can differ by half an eV or more on such a carrier, even on one structure.", "These further numbers aren't settled. A state at a charge of 0 isn't counted, since a carrier is bound less than in r²SCAN with its self-interaction taken out. If it is counted, then by HSE06's own states, at +1, 0 and −1, (+1/0) lies 0.26 eV below the conduction-band bottom, and (0/−1) lies 0.12 eV below the conduction-band bottom.", "No starting structure put a second electron into the first one's distortion, so a state with two may lie lower than any here, which would deepen its level or add one.", "HSE06 often makes so wide a gap too narrow, by a few tenths of an eV or, in the widest, by over 2 eV, so levels may lie further from one edge or both than is given, and one just inside the true gap may be missed."]}, "run_times": {"this_property": ["Our DFT code, r²SCAN single point (8 atoms, 75 k-points): 8 s on 4 vCPUs (AMD EPYC).", "Our DFT code, HSE06 single point (8 atoms, 75 k-points): 28 s on 16 vCPUs (AMD EPYC).", "Our DFT code, r²SCAN single point with band energies (8 atoms, 5×5×5 k-mesh, bands at 4 k-points): 10 s on 4 vCPUs (AMD EPYC).", "Our DFT code, r²SCAN DFPT Γ-point phonons, permittivity and Born charges with their ground state (8 atoms, 75 k-points, further k-points of its own for the field's response): 15 s on 16 vCPUs (AMD EPYC).", "pydefect, finite-size charge corrections, 17 runs: 2 to 3 s each on 4 vCPUs, summing to 38 s.", "Its runs, timed or not, include those on the perfect crystal, and the semilocal search for the defect's structures."]}}